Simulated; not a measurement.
{"formula": "Sn2OF2", "space_group": "P4_2/nmc", "property": "spin–orbit splittings at the band edges", "method": {"name": "r²SCAN with spin–orbit coupling", "program": "dft", "known_error": "In our tests on 11 semiconductors with no atom heavier than tellurium, r²SCAN's split-off energies were typically 5% under the measured ones (in Carrier and Wei, arXiv:cond-mat/0403409), while its gaps are usually too narrow, and its spin splittings have had only one test against measurement (Sakano et al., arXiv:1205.3005)."}, "notes": ["The bands, and so the gap, were made self-consistent with spin–orbit coupling, with no atom moved.", "The crystal has an inversion, which with time reversal keeps every level twofold, so no band's spins are split.", "Coordinates of k are in the reciprocal axes of the conventional cell.", "The remaining notes are on the crystal's structure and ground state.", "The gap in r²SCAN is typically 20 to 30% too narrow, by our tests."], "caution": "The crystal's structure or ground state is in some doubt; see the notes after the results.", "values": {"r²SCAN_gap_without_the_coupling_eV": 2.61, "r²SCAN_gap_with_the_coupling_eV": 2.59, "valence_top_at": "M", "conduction_bottom_at": "near k = (0, 0, 0.12)", "valence_spin_splitting_meV": 0, "valence_spin_splitting_coefficient_α_eV_Å": 0, "conduction_spin_splitting_meV": 0, "conduction_spin_splitting_coefficient_α_eV_Å": 0}, "structure": {"origin_choice": 2, "cell": {"a": 7.864, "c": 5.582}, "sites": [["Sn", "8g", 0.25, 0.0216, 0.0553], ["O", "4d", 0.25, 0.25, 0.3579], ["F", "8f", 0.5527, 0.4473, 0.25]], "relaxed_in": "r²SCAN", "starting_structure": "a calculated one from the Open Quantum Materials Database"}, "ground_state": {"method": "r²SCAN", "program": "dft", "energy_above_hull_meV_per_atom": 86, "magnetic_order": "none"}, "notes_on_the_results": {"notes": ["Without the coupling, neither edge is a threefold level that lies clear of the other bands, so no split-off energy is given.", "The remaining notes are on the crystal's structure and ground state.", "Another structure of this formula, a measured one (COD 2106752) in space group C2/m, lies 78 meV per atom below the crystal."]}, "run_times": {"this_property": ["r²SCAN+SOC single point with band energies (20 atoms, 24 k-points, with a search for the band edges over many further k-points): 14 s on 16 vCPUs (AMD EPYC)."]}}